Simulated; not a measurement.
{"formula": "ScPd", "space_group": "Pm-3m", "property": "relaxed structure and ground state", "method": {"name": "rVV10", "program": "VASP 6.6.1", "in_general": "The crystal is relaxed with density functional theory in VASP, a plane-wave PAW code, using rVV10, a nonlocal van der Waals functional, with spin. DFT starts from a learned potential's guess (PET-MAD or PET-OMat) where that lies near the starting structure, and from the starting structure too where the guess goes far. A few collinear magnetic orders are tried wherever a moment survives, and the relaxation keeps the starting symmetry unless such an order lowers it. All this is at 0 K, for perfectly ordered crystals, without zero-point energy, spin–orbit coupling or a Hubbard U. VASP gives the energies, forces and stresses, and our own optimiser moves the atoms and the cell, with the stress corrected for the finite cutoff."}, "structure": {"cell": {"a": 3.326}, "sites": [["Sc", "1a", 0, 0, 0], ["Pd", "1b", 0.5, 0.5, 0.5]], "relaxed_in": "rVV10", "starting_structure": "a measured one from the Crystallography Open Database", "before_relaxation": {"space_group": "Pm-3m", "cell": {"a": 3.283}, "sites": [["Sc", "1a", 0, 0, 0], ["Pd", "1b", 0.5, 0.5, 0.5]]}}, "values": {"volume_Å3_per_atom": 18.39, "density_g_per_cm3": 6.83, "formation_energy_eV_per_atom": -0.891, "band_gap_eV": 0.0, "magnetic_order": "none"}, "measured": ["Measured at an unlisted temperature: a = 3.283 Å (Transactions of the Metallurgical Society of AIME 224, 1082, 1962; COD 1523179). The relaxed volume is 4.0% larger."], "notes_on_the_results": {"notes": ["Relaxed ScPd: space group Pm-3m, 2 atoms in the primitive cell, 18.39 Å³ per atom, 6.83 g/cm³", "Neighbours: Sc has 8 Pd at 2.88 Å and 6 Sc at 3.33 Å. Pd has 8 Sc at 2.88 Å and 6 Pd at 3.33 Å.", "Formation energy: −0.891 eV per atom, from hcp Sc (space group P6_3/mmc) and fcc Pd (space group Fm-3m, ferromagnetic in rVV10, unlike the real metal).", "Magnetism: no moments. No lower state came from starting with parallel spins.", "Band gap (rVV10): none, so it is a metal. The density of states at the Fermi level, averaged over about 0.1 eV, is 0.71 per eV per atom."]}, "run_times": {"this_calculation": ["VASP, rVV10 single point, 3 runs (2 atoms, light settings): from 12 s (1,024 k-points, spin-polarised) to 15 s (1,024 k-points) on 16 vCPUs, summing to 42 s.", "The learned potential PET-OMat, finite-difference Hessian to precondition DFT's relaxation, 2 runs (2 atoms): 7 to 10 s each on 4 vCPUs (AMD EPYC).", "VASP, rVV10 relaxation, 2 runs (2 atoms, 3 steps): 36 s (1,372 k-points) and 63 s (3,456 k-points) on 16 vCPUs.", "VASP, rVV10 single point with band energies (2 atoms, 1,372 k-points, bands at 118 k-points): 19 s on 16 vCPUs (AMD EPYC).", "Together these used 44 vCPU-minutes."]}}